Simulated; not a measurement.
{"formula": "VW7", "space_group": "P4/mmm", "property": "electric field gradients and quadrupole couplings", "method": {"name": "r²SCAN", "program": "dft", "known_error": "In our tests on 74 crystals, 83 quadrupole couplings of various elements lay typically 10% from the measured ones, and within 25% four times in five, though small ones can be far off."}, "notes": ["The gradients are for atoms at rest. Vzz is the tensor's principal value of largest size. A coupling is the size of eQVzz/h, for the isotope's tabulated quadrupole moment Q (Stone, IAEA, INDC(NDS)-0833, 2021). A site's number counts its element's sites in the structure's order.", "Spin–orbit coupling is left out, which can move the gradients at and beside W. In our tests it moved some heavy elements' by next to nothing, and Bi's in Bi₂Se₃ by over half.", "We haven't compared a gradient at W1, W2 and W4 with measurement, so the known error doesn't cover it."], "caution": "Some of these results are doubtful; see the notes after them.", "structure": {"cell": {"a": 4.449, "c": 6.296}, "sites": [["V", "1a", 0, 0, 0], ["W", "1b", 0, 0, 0.5], ["W", "1c", 0.5, 0.5, 0], ["W", "1d", 0.5, 0.5, 0.5], ["W", "4i", 0, 0.5, 0.2473]], "relaxed_in": "r²SCAN", "starting_structure": "a calculated one from the Open Quantum Materials Database"}, "values": {"sites": {"V": {"Vzz_1e21_V_per_m2": 0.03}, "W1": {"Vzz_1e21_V_per_m2": -1.92, "asymmetry": 0.0}, "W2": {"Vzz_1e21_V_per_m2": 2.25, "asymmetry": 0.0}, "W3": {"Vzz_1e21_V_per_m2": null}, "W4": {"Vzz_1e21_V_per_m2": -2.86, "asymmetry": 0.94}}}, "ground_state": {"method": "r²SCAN", "program": "dft", "energy_above_hull_meV_per_atom": 0, "magnetic_order": "none"}, "notes_on_the_results": {"notes": ["In 10²¹ V/m², Vzz comes out as −0.16 (asymmetry 0.00) at W3. That isn't given as a value, since it changes much with the k-points.", "At V, a coarser mesh of k-points changes the gradient by 27%.", "By Löwdin's projections, V's d orbitals hold 3.91 electrons, and dxy + dx²−y² − (dxz + dyz)/2 − dz² is −0.01, with z along the axis of Vzz. These counts move charge from anions to cations, so they compare only between sites with like neighbours, and to about 0.03 electron. A positive imbalance makes Vzz more positive, but uneven p orbitals, which aren't counted, often outweigh it.", "At W1, W2 and W4, a coarser mesh of k-points may change the gradient by up to a quarter, or by 0.04 × 10²¹ V/m² where it is small.", "At V the asymmetry comes out as 0.00, with Vzz along c, and 51V's coupling and highest NQR line as 0.035 and 0.007 MHz. Only Vzz is given as a value, and it shows only that the gradient is near zero, since in a metal so small a one may be mostly the k-mesh's noise.", "Where the asymmetry is near 1, Vzz's sign and axis say little."]}, "run_times": {"this_property": ["r²SCAN single point with electric field gradients (8 atoms, 2,916 k-points): 14 s on 16 vCPUs (AMD EPYC).", "r²SCAN single point with electric field gradients (8 atoms, 1,372 k-points): 21 s on 4 vCPUs (AMD EPYC).", "r²SCAN single point (8 atoms, 720 k-points): 19 s on 4 vCPUs (AMD EPYC).", "Together these used 6.4 vCPU-minutes."]}}